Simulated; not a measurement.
{"formula": "Pd3Pt2Au3", "space_group": "Immm", "property": "electric field gradients and quadrupole couplings", "method": {"name": "r²SCAN", "program": "our DFT code", "known_error": "These runs use's own PAW data, which differ from the ground state's."}, "notes": ["The gradients are for atoms at rest. Vzz is the tensor's principal value of largest size. A coupling is the size of eQVzz/h, for the isotope's tabulated quadrupole moment Q (Stone, IAEA, INDC(NDS)-0833, 2021). A site's number counts its element's sites in the structure's order.", "Spin–orbit coupling is left out, which can move the gradients at and beside Pt and Au. In our tests it moved some heavy elements' by next to nothing, and Bi's in Bi₂Se₃ by over half.", "We haven't compared a gradient at Pt with measurement, so the known error doesn't cover it."], "caution": "Some of these results are doubtful; see the notes after them.", "structure": {"cell": {"a": 3.958, "b": 3.972, "c": 16.209}, "sites": [["Pd", "2a", 0, 0, 0], ["Pd", "4j", 0.5, 0, 0.3734], ["Pt", "4i", 0, 0, 0.2498], ["Au", "2c", 0.5, 0.5, 0], ["Au", "4j", 0.5, 0, 0.1252]], "relaxed_in": "r²SCAN", "starting_structure": "a calculated one from the Alexandria database"}, "values": {"sites": {"Pd1": {"Vzz_1e21_V_per_m2": -2.72, "asymmetry": 0.3, "isotope": "105Pd", "quadrupole_coupling_size_MHz": 43.5, "highest_NQR_line_MHz": 12.8}, "Pd2": {"Vzz_1e21_V_per_m2": 1.75, "asymmetry": 1.0, "isotope": "105Pd", "quadrupole_coupling_size_MHz": 27.9, "highest_NQR_line_MHz": 7.38}, "Pt": {"Vzz_1e21_V_per_m2": -5.31, "asymmetry": 0.36}, "Au1": {"Vzz_1e21_V_per_m2": -1.81, "asymmetry": 0.56, "Vzz_axis": "along b", "isotope": "197Au", "quadrupole_coupling_size_MHz": 23.9, "highest_NQR_line_MHz": 12.6}, "Au2": {"Vzz_1e21_V_per_m2": -0.77, "asymmetry": 0.15, "Vzz_axis": "along a", "isotope": "197Au", "quadrupole_coupling_size_MHz": 10.2, "highest_NQR_line_MHz": 5.14}}}, "ground_state": {"method": "r²SCAN", "program": "our DFT code", "energy_above_hull_meV_per_atom": 45, "magnetic_order": "none"}, "notes_on_the_results": {"notes": ["At Au2, a coarser mesh of k-points changes the gradient by 7%.", "By Löwdin's projections in our DFT code, Au1's d orbitals hold 9.73 electrons, and dxy + dx²−y² − (dxz + dyz)/2 − dz² is −0.01, with z along the axis of Vzz; Au2's d orbitals hold 9.70 electrons, and dxy + dx²−y² − (dxz + dyz)/2 − dz² is −0.01, with z along the axis of Vzz. These counts move charge from anions to cations, so they compare only between sites with like neighbours, and to about 0.03 electron. A positive imbalance makes Vzz more positive, but uneven p orbitals, which aren't counted, often outweigh it.", "The gradient at Pd1, Pd2 and Pt is what is left of large parts that cancel. In our repeats of gradients over 0.3 × 10²¹ V/m² that passed our other checks, our DFT code's and VASP's sizes differed by over a quarter at 3 of 36 sites of Pd.", "The gradient at Au1 and Au2 is less sure than the known error says. Those of linear gold(I) were 11 to 38% too small, and those of square-planar gold(III) up to 1.9 mm/s off, most of all where the measured one is near zero.", "At Pd1, Pd2 and Pt, a coarser mesh of k-points may change the gradient by up to a quarter, or by 0.04 × 10²¹ V/m² where it is small.", "Where the asymmetry is near 1, Vzz's sign and axis say little."]}, "run_times": {"this_property": ["Our DFT code, r²SCAN single point with electric field gradients (8 atoms, 3,087 k-points): 91 s on 4 vCPUs (Intel Xeon).", "Our DFT code, r²SCAN single point with electric field gradients on a coarser k-mesh as a check (8 atoms, 1,600 k-points): 2.1 min on 4 vCPUs (Intel Xeon).", "Our DFT code, r²SCAN single point (8 atoms, 675 k-points): 44 s on 4 vCPUs (AMD EPYC).", "Together these used 17 vCPU-minutes."]}}